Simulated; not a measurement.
{"formula": "La3Ir2B2N3", "space_group": "I4/mmm", "property": "electron–phonon coupling and superconductivity", "method": {"name": "Harmonic phonons and their coupling to the electrons by linear response in PBEsol, with spin–orbit coupling, and then the isotropic Eliashberg equations, with an assumed μ* of 0.13, the conventional value (arXiv:cond-mat/9604124), which we take at the phonons' root mean square energy", "program": "dft", "known_error": "In our tests on 11 heavy superconductors it gave 0.4 to 3.4 times the measured transition temperatures, and typically 0.8 times."}, "notes": ["The mesh of phonons stands for a supercell 11 Å wide. The electrons' smearing of 0.4 eV, with which the phonons were calculated, can hide a weak charge-density wave. For the sums over the Fermi surface, the phonons and their coupling were interpolated onto a much denser mesh.", "A transition temperature of zero means that none was found down to 0.1 K.", "Our own script gets the gap at 0 K, which is Δ and not 2Δ, from the isotropic transition by Mitrović's fit, the coherence length from that gap, and the penetration depth from λ and the plasma energy, as means over directions for a crystal without defects.", "It's in PBEsol since we don't run r²SCAN's linear response with spin–orbit coupling."], "caution": "Some of these results are doubtful; see the notes after them.", "structure": {"cell": {"a": 3.851, "c": 20.398}, "sites": [["La", "2a", 0, 0, 0], ["La", "4e", 0, 0, 0.374], ["Ir", "4d", 0, 0.5, 0.25], ["B", "4e", 0, 0, 0.1959], ["N", "2b", 0, 0, 0.5], ["N", "4e", 0, 0, 0.1229]], "relaxed_in": "r²SCAN", "starting_structure": "a calculated one from the Alexandria database"}, "values": {"electron_phonon_coupling_lambda": 0.36, "lambda_by_the_element_that_moves": {"La": 0.1, "Ir": 0.11, "B": 0.07, "N": 0.08}, "three_lowest_branches_share_of_lambda_percent": 14, "most_strongly_coupled_share_of_the_zone_that_gives_half_of_lambda_percent": 31, "superconducting_temperature_K": 0.18, "superconducting_temperature_at_other_mu_star_K": {"0.10": 0.53, "0.16": 0}, "superconducting_temperature_anisotropic_K": 0.26, "superconducting_temperature_by_mcmillans_formula_K": 0.22, "superconducting_temperature_by_allen_and_dynes_formula_K": 0.23, "superconducting_gap_meV": 0.028, "london_penetration_depth_nm": 83, "coherence_length_nm": 2400, "sommerfeld_coefficient_with_phonon_enhancement_mJ_per_K2_per_mol_of_formula_units": 7.7, "states_of_both_spins_at_fermi_level_per_eV_per_atom": 0.24, "plasma_energy_eV": 2.8, "root_mean_square_fermi_speed_1e6_m_per_s": 0.43, "coupling_weighted_logarithmic_mean_phonon_energy_meV": 25, "coupling_weighted_root_mean_square_phonon_energy_meV": 40, "lambda_times_mean_square_phonon_energy_meV2": 590, "phonon_energy_below_which_half_of_lambda_lies_meV": 21, "highest_phonon_energy_meV": 120}, "ground_state": {"method": "r²SCAN", "program": "dft", "energy_above_hull_meV_per_atom": 0, "magnetic_order": "none"}, "notes_on_the_results": {"notes": ["The values aren't for the structure given, but for the one to which it relaxes again in PBEsol without spin–orbit coupling, where its volume is 2.3% smaller.", "The anisotropic transition temperature is from equations that let the gap vary over the Fermi surface, and follow the density of states away from the Fermi level. At a quarter of that temperature, the middle 90% of the states at the Fermi level have gaps of 0.020 to 0.046 meV, a spread of 72% of their mean. With a transition under 1 K, that spread is unsure, and isn't among the values.", "With an eighth of the points on the mesh for the Fermi surface, λ comes out within 1%, and the transition within 0.1 K. The full mesh's density of states is within 3% of the converged one. The phonons' own mesh wasn't refined. The phonons were calculated directly at none of the wavevectors that would double the primitive cell, so an instability there could be missed."]}, "run_times": {"this_property": ["PBEsol single point, 2 runs (10 atoms): 6 s (72 k-points) and 14 s (675 k-points) on 4 vCPUs (Intel Xeon).", "PBEsol relaxation (10 atoms, 256 k-points, 6 steps): 13 s on 4 vCPUs (Intel Xeon).", "PBEsol+SOC DFPT electron–phonon coupling with its ground state, Boltzmann resistivity and Eliashberg equations (10 atoms, 243 k-points, 9-point q-mesh, 4,608-point fine k- and q-mesh): 2.1 h on 60 vCPUs (Intel Xeon).", "Together these used 126 vCPU-hours."]}}